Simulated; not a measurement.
{"material": "amorphous Al₀.₇Ta₀.₃O₁.₈ on monolayer MoTe₂", "family": "amorphous insulators on monolayer channels", "design": {"channel": "MoTe2", "host": "Al", "guest": "Ta", "share": 0.3, "nitrogen": 0}, "what": "one periodic stack of amorphous Al₀.₇Ta₀.₃O₁.₈ and monolayer MoTe₂, with two interfaces", "formula": "Al38Mo12Ta16H8O101Te24", "method": "A stack is periodic, with one perfect trigonal prismatic sheet of 12 formula units between the two faces of a film of the insulator. The film was melted and quenched alone by the learned potential PET-MAD, with every mass set to 25 u, and four hydrogens on each face, which extra anions balance (two H₂O in an oxide). Restraints kept it within 21 Å, the anions apart, and each hydrogen on an anion near its face. That potential, with D3's dispersion, laid the sheet on the film and set the stack's height. Then r²SCAN+rVV10 relaxed its atoms for up to about eight steps at Γ, and r²SCAN at one other k-point lined up the sheet and the film's middle by the potentials at their atoms. The insulator's edges are medians over 6 cells of the glass alone, which PET-MAD quenched and r²SCAN relaxed. They are from PBE0 with 1/ε∞ of exact exchange, in one snapshot of PET-MAD's zero-point and 300 K vibrations. The sheet is cut from the 2H crystal, as r²SCAN+rVV10 relaxes that. Its edges are the free sheet's in HSE06, each moved as spin–orbit coupling moves r²SCAN's. The code is our DFT code, but for the crystal, the spin–orbit shifts and the glass's ε∞, which are VASP's.", "check_against_measurements": {"summary": "This method failed its check, against 20 barriers for holes by photoemission on MoS₂ and WS₂ of one or more layers. A change of insulator was 1.31 eV off (root mean square), where 0.5 was allowed and predicting no change gives 1.28. The values were 1.0 eV off, and the worst, one each of TiO₂ and ZnO, 2.5 eV. Three changes of channel on silica were 0.95 eV off, against 0.57. Six conduction edges by internal photoemission were from 0.4 eV too low to 1.4 eV too high. These figures are from before hydrogen was tethered to the anions in the melt. The channel's gap, which the barrier for electrons subtracts, is unchecked, as are the density, the permittivity and the bonds.", "properties": {}}, "caveats": ["The barriers rest on the dipoles of the film's faces, which the potential and the assumed amount of hydrogen set, and the standard errors leave that out. The potential feels no long-range field, and nothing keeps a film unpolarised. So a stack's barriers are for the film's middle, between faces whose own can differ by 2 eV. An insulator that is grown on a sheet may meet it quite differently, and its screening of the sheet's gap isn't included.", "A stack has a gap if r²SCAN gives it over 0.3 eV at its one k-point. The others are averaged in, and the mean is unsound if they are the majority.", "By our own rule, a cell is partly crystallised if its cations' strongest Bragg peak is over half a perfect crystal's. Glassy ones have 0.15 to 0.4 of it, and some lie between.", "The hybrid's gaps of these glasses can miss those of real films by about 2 eV either way. Silica's is 9.9 eV against a measured 8.9 (Afanas'ev and Stesmans, 2000).", "The quick quench leaves defects in some films, such as molecules of water, or silicon with under four anions."], "this_stack": {"electron_barrier_ev": 1.189, "hole_barrier_ev": 4.082, "r2scan_gap_at_one_k_point_ev": 1.519}, "mean_of_all_stacks": {"electron_barrier_ev": 1.264, "hole_barrier_ev": 4.007, "percent_with_a_gap": 100.0}, "partly_crystallised": false, "strongest_bragg_peak_of_the_cations": 0.288, "closest_pair_across_without_hydrogen": {"atoms": "Te–O", "angstrom": 3.0}, "hydrogens_on_no_anion": 0, "oxygens_with_two_or_more_hydrogens": 1, "quench_ps": 13.8, "structure_from_learned_potential": {"lattice_angstrom": [[12.271, 0.0, 0.0], [-6.135, 10.627, 0.0], [0.0, 0.0, 26.107]], "sites_fractional": [["Mo", 0.1811, 0.6679, 0.0663], ["Te", 0.8473, 0.3336, 0.997], ["Te", 0.8477, 0.3347, 0.1353], ["Mo", 0.3472, 0.0004, 0.0664], ["Te", 0.0138, 0.6664, 0.997], ["Te", 0.0146, 0.6677, 0.134], ["Mo", 0.1811, 0.1671, 0.066], ["Te", 0.8472, 0.8322, 0.9958], ["Te", 0.8472, 0.833, 0.1336], ["Mo", 0.3468, 0.4997, 0.0661], ["Te", 0.016, 0.1686, 0.9962], ["Te", 0.0125, 0.1653, 0.1333], ["Mo", 0.5123, 0.8314, 0.0652], ["Te", 0.1803, 0.5021, 0.998], ["Te", 0.1804, 0.5004, 0.1349], ["Mo", 0.5151, 0.3343, 0.0672], ["Te", 0.1805, 0.0007, 0.9974], ["Te", 0.1799, 0.9997, 0.1348], ["Mo", 0.6804, 0.6662, 0.0654], ["Te", 0.3489, 0.3329, 0.9978], ["Te", 0.3468, 0.3337, 0.1354], ["Mo", 0.8481, 0.9995, 0.0644], ["Te", 0.5122, 0.6644, 0.9965], ["Te", 0.514, 0.666, 0.1348], ["Mo", 0.6818, 0.1682, 0.0663], ["Te", 0.3463, 0.8341, 0.9969], ["Te", 0.348, 0.8336, 0.1349], ["Mo", 0.847, 0.5002, 0.0659], ["Te", 0.5156, 0.1685, 0.9986], ["Te", 0.5144, 0.1665, 0.1354], ["Mo", 0.0135, 0.8335, 0.0654], ["Te", 0.6797, 0.4983, 0.9969], ["Te", 0.6823, 0.502, 0.1352], ["Mo", 0.0139, 0.3344, 0.0658], ["Te", 0.6799, 0.0004, 0.9968], ["Te", 0.68, 0.9977, 0.1325], ["O", 0.7183, 0.1514, 0.7788], ["O", 0.0284, 0.5204, 0.249], ["O", 0.5672, 0.9242, 0.5176], ["O", 0.5879, 0.7194, 0.4229], ["Al", 0.8064, 0.6619, 0.6322], ["Al", 0.181, 0.2189, 0.5279], ["O", 0.3758, 0.3107, 0.8555], ["O", 0.8883, 0.6625, 0.241], ["O", 0.9241, 0.7829, 0.6767], ["Al", 0.2156, 0.6951, 0.5881], ["O", 0.813, 0.4534, 0.4276], ["O", 0.1788, 0.1652, 0.2868], ["Al", 0.7703, 0.4778, 0.7044], ["O", 0.9104, 0.6641, 0.5032], ["O", 0.1189, 0.0305, 0.3803], ["O", 0.3469, 0.8176, 0.3581], ["O", 0.2332, 0.9115, 0.7407], ["O", 0.054, 0.9498, 0.4848], ["O", 0.4121, 0.4421, 0.4809], ["Al", 0.5534, 0.0146, 0.6758], ["O", 0.0522, 0.6603, 0.7363], ["O", 0.3503, 0.9636, 0.5363], ["Ta", 0.296, 0.5348, 0.7385], ["O", 0.8378, 0.5445, 0.6477], ["O", 0.3594, 0.0885, 0.9021], ["O", 0.4576, 0.1496, 0.7961], ["Al", 0.5411, 0.5609, 0.4475], ["O", 0.2319, 0.3678, 0.5561], ["Ta", 0.6397, 0.2465, 0.7661], ["O", 0.9454, 0.2032, 0.7169], ["O", 0.1905, 0.4828, 0.6746], ["Al", 0.0851, 0.0748, 0.4395], ["O", 0.6744, 0.21, 0.5277], ["Al", 0.6234, 0.8298, 0.4829], ["O", 0.4132, 0.56, 0.596], ["O", 0.1643, 0.8392, 0.3857], ["O", 0.1891, 0.7531, 0.643], ["Al", 0.7383, 0.1512, 0.3074], ["O", 0.7996, 0.0693, 0.343], ["O", 0.8308, 0.3918, 0.7379], ["O", 0.0842, 0.439, 0.7695], ["O", 0.1658, 0.7149, 0.5269], ["O", 0.6321, 0.8161, 0.6149], ["O", 0.5487, 0.1427, 0.705], ["Al", 0.5001, 0.7256, 0.5812], ["O", 0.7767, 0.8488, 0.4917], ["Al", 0.9879, 0.9057, 0.6316], ["Al", 0.3627, 0.1649, 0.8468], ["Ta", 0.9067, 0.8153, 0.5078], ["Ta", 0.142, 0.3928, 0.6121], ["O", 0.4415, 0.5838, 0.7033], ["O", 0.9887, 0.8586, 0.7778], ["Ta", 0.2549, 0.3579, 0.845], ["O", 0.2589, 0.3115, 0.3697], ["Ta", 0.3042, 0.0547, 0.5803], ["Ta", 0.2488, 0.7846, 0.7103], ["O", 0.9396, 0.0635, 0.4269], ["O", 0.148, 0.2437, 0.6467], ["O", 0.5714, 0.8282, 0.3263], ["O", 0.7742, 0.0624, 0.5792], ["Ta", 0.0114, 0.6499, 0.2804], ["O", 0.1993, 0.2224, 0.4614], ["O", 0.9084, 0.9945, 0.6448], ["O", 0.3656, 0.6061, 0.3769], ["Al", 0.9538, 0.7324, 0.7364], ["O", 0.8708, 0.0124, 0.7779], ["O", 0.7, 0.6109, 0.4534], ["O", 0.2216, 0.0818, 0.8082], ["O", 0.496, 0.4577, 0.3944], ["O", 0.6485, 0.5986, 0.6379], ["O", 0.8542, 0.3131, 0.3063], ["O", 0.3316, 0.5142, 0.8099], ["Al", 0.3115, 0.0666, 0.7585], ["O", 0.3777, 0.2018, 0.405], ["O", 0.5499, 0.0207, 0.6114], ["Al", 0.0185, 0.393, 0.2855], ["Ta", 0.7685, 0.2928, 0.4697], ["O", 0.1363, 0.5307, 0.5797], ["O", 0.2295, 0.3449, 0.7402], ["O", 0.2185, 0.3872, 0.9063], ["Ta", 0.0247, 0.0181, 0.7958], ["O", 0.0317, 0.2565, 0.2589], ["Al", 0.8359, 0.5997, 0.445], ["O", 0.7916, 0.6226, 0.8683], ["Al", 0.4907, 0.5267, 0.6491], ["Ta", 0.4717, 0.7741, 0.3827], ["Al", 0.3977, 0.856, 0.5165], ["Ta", 0.5198, 0.206, 0.3647], ["Al", 0.7334, 0.9173, 0.306], ["O", 0.2428, 0.5316, 0.4925], ["O", 0.3426, 0.0577, 0.331], ["O", 0.4377, 0.1653, 0.6189], ["O", 0.0904, 0.2255, 0.8178], ["O", 0.0001, 0.9919, 0.8684], ["Al", 0.2352, 0.7597, 0.4133], ["Al", 0.7452, 0.9619, 0.6326], ["O", 0.5133, 0.6813, 0.5151], ["Ta", 0.7935, 0.7148, 0.2877], ["Ta", 0.8089, 0.0882, 0.4166], ["O", 0.904, 0.7658, 0.4192], ["Al", 0.2832, 0.4544, 0.3413], ["O", 0.9336, 0.5254, 0.8251], ["O", 0.4135, 0.3625, 0.6619], ["O", 0.6088, 0.2245, 0.4292], ["Al", 0.8195, 0.399, 0.3599], ["O", 0.7225, 0.0372, 0.26], ["O", 0.0225, 0.1247, 0.5372], ["O", 0.9353, 0.4142, 0.5004], ["O", 0.2856, 0.1679, 0.543], ["O", 0.7968, 0.8491, 0.3498], ["Al", 0.0689, 0.2922, 0.7608], ["O", 0.6513, 0.9409, 0.4269], ["Al", 0.9109, 0.166, 0.5469], ["Al", 0.7443, 0.7372, 0.3996], ["O", 0.3746, 0.7574, 0.5719], ["O", 0.6128, 0.3617, 0.7133], ["O", 0.4168, 0.494, 0.3011], ["Al", 0.0113, 0.1299, 0.6789], ["Al", 0.6366, 0.0636, 0.5575], ["O", 0.0972, 0.101, 0.7251], ["Al", 0.786, 0.528, 0.8188], ["O", 0.6628, 0.3672, 0.3443], ["Al", 0.2665, 0.1661, 0.3433], ["O", 0.7014, 0.0133, 0.6905], ["O", 0.4188, 0.8795, 0.697], ["O", 0.3368, 0.1702, 0.71], ["O", 0.1469, 0.9763, 0.6157], ["O", 0.8349, 0.1683, 0.4861], ["Al", 0.0346, 0.8631, 0.3762], ["O", 0.9352, 0.5521, 0.3387], ["Al", 0.3466, 0.3229, 0.4267], ["O", 0.6511, 0.5573, 0.2634], ["O", 0.1756, 0.7913, 0.2818], ["Al", 0.2628, 0.2573, 0.6942], ["O", 0.1115, 0.6138, 0.4307], ["Ta", 0.1046, 0.553, 0.4964], ["Al", 0.481, 0.2548, 0.6755], ["Al", 0.3613, 0.5149, 0.5271], ["O", 0.4457, 0.2857, 0.315], ["O", 0.5932, 0.1195, 0.3314], ["Al", 0.7966, 0.0851, 0.7458], ["O", 0.7049, 0.6186, 0.3513], ["Al", 0.2702, 0.8954, 0.3299], ["O", 0.9653, 0.7845, 0.3188], ["O", 0.2793, 0.676, 0.7522], ["O", 0.7625, 0.8324, 0.2559], ["O", 0.8911, 0.7963, 0.5822], ["O", 0.9772, 0.285, 0.596], ["Ta", 0.5437, 0.4649, 0.3205], ["O", 0.1452, 0.4449, 0.3239], ["O", 0.372, 0.801, 0.4515], ["O", 0.8092, 0.5952, 0.7553], ["Al", 0.9853, 0.502, 0.7623], ["O", 0.8252, 0.2572, 0.4022], ["O", 0.6733, 0.3678, 0.8172], ["H", 0.1925, 0.1296, 0.2564], ["H", 0.6814, 0.0128, 0.2271], ["H", 0.9888, 0.2048, 0.2294], ["H", 0.0933, 0.227, 0.2724], ["H", 0.9738, 0.9096, 0.8821], ["H", 0.7268, 0.6434, 0.8731], ["H", 0.322, 0.9989, 0.9011], ["H", 0.9915, 0.5719, 0.8521]]}, "structure_after_r2scan": {"lattice_angstrom": [[12.271, 0.0, 0.0], [-6.135, 10.627, 0.0], [0.0, 0.0, 26.107]], "sites_fractional": [["Mo", 0.2142, 0.6769, 0.0723], ["Te", 0.8797, 0.3418, 0.0016], ["Te", 0.8786, 0.3391, 0.1406], ["Mo", 0.3804, 0.0071, 0.0713], ["Te", 0.0458, 0.6736, 0.0031], ["Te", 0.0468, 0.676, 0.1399], ["Mo", 0.2137, 0.1758, 0.0709], ["Te", 0.8787, 0.839, 0.0012], ["Te", 0.8788, 0.8419, 0.1395], ["Mo", 0.3792, 0.5056, 0.0711], ["Te", 0.0465, 0.175, 0.0014], ["Te", 0.0442, 0.1725, 0.1383], ["Mo", 0.5421, 0.8373, 0.0703], ["Te", 0.2129, 0.5105, 0.0033], ["Te", 0.2128, 0.507, 0.1402], ["Mo", 0.5434, 0.3389, 0.0713], ["Te", 0.2111, 0.0064, 0.0031], ["Te", 0.2128, 0.008, 0.1398], ["Mo", 0.7125, 0.6746, 0.0711], ["Te", 0.3791, 0.3401, 0.0014], ["Te", 0.3788, 0.3404, 0.1409], ["Mo", 0.8796, 0.0058, 0.0696], ["Te", 0.5447, 0.6716, 0.0017], ["Te", 0.5449, 0.673, 0.1402], ["Mo", 0.7135, 0.1762, 0.0707], ["Te", 0.3776, 0.8406, 0.0017], ["Te", 0.381, 0.8418, 0.141], ["Mo", 0.8794, 0.506, 0.0719], ["Te", 0.5467, 0.1747, 0.0023], ["Te", 0.5465, 0.1739, 0.1404], ["Mo", 0.0437, 0.8403, 0.0714], ["Te", 0.712, 0.5059, 0.0031], ["Te", 0.7108, 0.5059, 0.1398], ["Mo", 0.0446, 0.341, 0.0708], ["Te", 0.7111, 0.0068, 0.0019], ["Te", 0.7112, 0.0052, 0.1368], ["O", 0.7118, 0.1473, 0.7777], ["O", 0.0198, 0.5248, 0.2506], ["O", 0.5601, 0.9174, 0.5178], ["O", 0.5804, 0.7125, 0.4226], ["Al", 0.7955, 0.6533, 0.6297], ["Al", 0.1748, 0.2141, 0.5287], ["O", 0.3668, 0.3039, 0.8547], ["O", 0.8781, 0.6727, 0.2368], ["O", 0.9135, 0.7743, 0.6738], ["Al", 0.2037, 0.6888, 0.5858], ["O", 0.8149, 0.4557, 0.4197], ["O", 0.1679, 0.169, 0.2867], ["Al", 0.7643, 0.4702, 0.7019], ["O", 0.9082, 0.6614, 0.4991], ["O", 0.1155, 0.0321, 0.3789], ["O", 0.3427, 0.8213, 0.3568], ["O", 0.2274, 0.9082, 0.7383], ["O", 0.051, 0.9442, 0.4847], ["O", 0.4077, 0.4406, 0.48], ["Al", 0.5461, 0.011, 0.6737], ["O", 0.044, 0.6552, 0.7333], ["O", 0.3416, 0.9593, 0.535], ["Ta", 0.2885, 0.5302, 0.7389], ["O", 0.8254, 0.5346, 0.644], ["O", 0.3728, 0.0923, 0.9022], ["O", 0.4504, 0.1429, 0.7955], ["Al", 0.5379, 0.5554, 0.4456], ["O", 0.2252, 0.3643, 0.555], ["Ta", 0.6305, 0.2399, 0.765], ["O", 0.9386, 0.199, 0.715], ["O", 0.184, 0.4806, 0.673], ["Al", 0.084, 0.0709, 0.4395], ["O", 0.6662, 0.201, 0.5224], ["Al", 0.6129, 0.8202, 0.4829], ["O", 0.4019, 0.5556, 0.5958], ["O", 0.1576, 0.8397, 0.3823], ["O", 0.1791, 0.7478, 0.6409], ["Al", 0.7383, 0.16, 0.3166], ["O", 0.7965, 0.0675, 0.3464], ["O", 0.8258, 0.3862, 0.7353], ["O", 0.0778, 0.4351, 0.7679], ["O", 0.1543, 0.7085, 0.5248], ["O", 0.6206, 0.8116, 0.6151], ["O", 0.54, 0.1368, 0.704], ["Al", 0.4889, 0.7216, 0.5813], ["O", 0.7693, 0.8453, 0.4902], ["Al", 0.977, 0.8981, 0.6292], ["Al", 0.3579, 0.1595, 0.8477], ["Ta", 0.9002, 0.8098, 0.505], ["Ta", 0.135, 0.3897, 0.6111], ["O", 0.4333, 0.5775, 0.703], ["O", 0.9833, 0.8558, 0.7742], ["Ta", 0.2461, 0.3513, 0.8451], ["O", 0.2495, 0.3147, 0.3706], ["Ta", 0.2945, 0.0484, 0.5796], ["Ta", 0.2407, 0.7799, 0.7081], ["O", 0.9354, 0.0506, 0.4283], ["O", 0.1401, 0.2392, 0.6451], ["O", 0.5653, 0.8313, 0.3265], ["O", 0.768, 0.0565, 0.5788], ["Ta", 0.0074, 0.6644, 0.2729], ["O", 0.1929, 0.2195, 0.4621], ["O", 0.8994, 0.9877, 0.6441], ["O", 0.3588, 0.6087, 0.3781], ["Al", 0.9453, 0.7271, 0.734], ["O", 0.8657, 0.0092, 0.7754], ["O", 0.6981, 0.6081, 0.4513], ["O", 0.2143, 0.0749, 0.8089], ["O", 0.4901, 0.4543, 0.3928], ["O", 0.6375, 0.5926, 0.6348], ["O", 0.8505, 0.3255, 0.3129], ["O", 0.3228, 0.5091, 0.8092], ["Al", 0.3038, 0.0615, 0.7587], ["O", 0.3667, 0.2011, 0.4039], ["O", 0.547, 0.0234, 0.6095], ["Al", 0.0123, 0.4011, 0.2878], ["Ta", 0.7604, 0.2881, 0.4649], ["O", 0.1279, 0.5249, 0.5768], ["O", 0.2209, 0.3412, 0.7382], ["O", 0.2086, 0.3787, 0.906], ["Ta", 0.018, 0.0131, 0.7951], ["O", 0.0178, 0.2618, 0.2611], ["Al", 0.8359, 0.6, 0.4403], ["O", 0.7815, 0.6233, 0.8633], ["Al", 0.4804, 0.5211, 0.6482], ["Ta", 0.4667, 0.7774, 0.3828], ["Al", 0.3912, 0.854, 0.5157], ["Ta", 0.5097, 0.2124, 0.3626], ["Al", 0.7272, 0.9246, 0.305], ["O", 0.2356, 0.5272, 0.4898], ["O", 0.339, 0.0622, 0.3299], ["O", 0.4249, 0.1562, 0.6197], ["O", 0.0831, 0.2192, 0.8159], ["O", 0.9873, 0.9826, 0.8661], ["Al", 0.2292, 0.7616, 0.4107], ["Al", 0.7369, 0.9562, 0.6322], ["O", 0.5027, 0.6766, 0.5156], ["Ta", 0.7853, 0.7228, 0.2853], ["Ta", 0.8006, 0.0704, 0.4203], ["O", 0.8995, 0.7675, 0.4159], ["Al", 0.2754, 0.4586, 0.3427], ["O", 0.9256, 0.5233, 0.822], ["O", 0.404, 0.3565, 0.6605], ["O", 0.6031, 0.244, 0.4269], ["Al", 0.8095, 0.4259, 0.3511], ["O", 0.7187, 0.0516, 0.2652], ["O", 0.0172, 0.1172, 0.5394], ["O", 0.9271, 0.4118, 0.4948], ["O", 0.2814, 0.165, 0.5424], ["O", 0.7864, 0.8489, 0.3484], ["Al", 0.0611, 0.2872, 0.7597], ["O", 0.6354, 0.9284, 0.4271], ["Al", 0.9059, 0.1602, 0.5473], ["Al", 0.7375, 0.7366, 0.3978], ["O", 0.3639, 0.7534, 0.5706], ["O", 0.6063, 0.356, 0.7117], ["O", 0.4068, 0.4979, 0.3017], ["Al", 0.004, 0.1243, 0.6776], ["Al", 0.6326, 0.0603, 0.5554], ["O", 0.093, 0.0986, 0.7234], ["Al", 0.7769, 0.5246, 0.8166], ["O", 0.6503, 0.3755, 0.3374], ["Al", 0.2585, 0.1706, 0.3418], ["O", 0.6935, 0.0093, 0.6893], ["O", 0.4103, 0.8738, 0.6927], ["O", 0.3314, 0.1688, 0.7115], ["O", 0.1365, 0.9704, 0.6142], ["O", 0.8333, 0.1616, 0.4867], ["Al", 0.0292, 0.8656, 0.372], ["O", 0.9252, 0.5762, 0.3329], ["Al", 0.3382, 0.3226, 0.4262], ["O", 0.6403, 0.5652, 0.2612], ["O", 0.1732, 0.8018, 0.2781], ["Al", 0.253, 0.2504, 0.6937], ["O", 0.107, 0.6145, 0.4278], ["Ta", 0.0976, 0.5497, 0.4931], ["Al", 0.4721, 0.2502, 0.6751], ["Al", 0.3534, 0.5115, 0.5257], ["O", 0.4315, 0.2882, 0.3136], ["O", 0.588, 0.1256, 0.3352], ["Al", 0.7901, 0.0815, 0.7443], ["O", 0.6989, 0.6203, 0.3491], ["Al", 0.2678, 0.9, 0.3273], ["O", 0.9618, 0.799, 0.3132], ["O", 0.2724, 0.6734, 0.7506], ["O", 0.7545, 0.8408, 0.2545], ["O", 0.8813, 0.7885, 0.5795], ["O", 0.9696, 0.2817, 0.595], ["Ta", 0.5359, 0.4693, 0.3178], ["O", 0.1371, 0.4502, 0.3269], ["O", 0.364, 0.8022, 0.4506], ["O", 0.8023, 0.5889, 0.7522], ["Al", 0.9784, 0.4979, 0.7604], ["O", 0.7982, 0.2253, 0.4041], ["O", 0.665, 0.3642, 0.8143], ["H", 0.1906, 0.1477, 0.2544], ["H", 0.686, 0.0386, 0.2307], ["H", 0.9868, 0.2215, 0.228], ["H", 0.0793, 0.2327, 0.2737], ["H", 0.9576, 0.9049, 0.8846], ["H", 0.7107, 0.6079, 0.884], ["H", 0.3932, 0.0264, 0.9014], ["H", 0.9753, 0.5516, 0.8527]]}, "definitions": "The barrier for holes is the channel's valence edge less the insulator's, and that for electrons is the insulator's conduction edge less the channel's. By our own rule, the glass's valence edge passes over one filled level for every 20 anions, which in oxides usually puts it 0.2 to 0.7 eV under the highest, and with nitrogen can put it further. Its conduction edge passes over up to as many empty levels that are spread over fewer than ten atoms.", "run_times": ["r²SCAN and HSE06 on the channel in our DFT code, 2 runs (3 to 12 atoms): 17 to 235 s each on 16 vCPUs (AMD EPYC, Intel Xeon).", "melt, quench and vibrations of the glass with PET-MAD, 6 runs (112 atoms): 2,034 to 2,178 s each on 4 vCPUs (AMD EPYC).", "r²SCAN relaxation of the glass in our DFT code, 6 runs (112 atoms): 104 to 454 s each on 16 vCPUs (AMD EPYC, Intel Xeon).", "levels of the glass in our DFT code, once with HSE06 and twice with dielectric-dependent PBE0, 6 runs (112 atoms): 170 to 621 s each on 16 vCPUs (AMD EPYC, Intel Xeon).", "melt and quench of the film with PET-MAD, 16 runs (163 atoms): 2,739 to 3,248 s each on 4 vCPUs (AMD EPYC).", "relaxation of the sheet on the film with PET-MAD and D3, 16 runs (199 atoms): 315 to 907 s each on 4 vCPUs (AMD EPYC, Intel Xeon).", "r²SCAN+rVV10 relaxation of the stack in our DFT code, 16 runs (199 atoms): 102 to 354 s each on 16 vCPUs (AMD EPYC, Intel Xeon)."]}